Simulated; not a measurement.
{"material": "amorphous SiO₂/largely crystalline HfO₂ with an oxide layer of 75% Y and 25% Sr", "family": "dipole layers between amorphous silica and largely crystalline hafnia", "design": {"dopant": "Sr", "codopant": "Y", "share": 75}, "added_cations_1e14_per_cm2": {"Sr": 1.81, "Y": 5.44}, "method": "Learned potentials made this structure. NEP89 quenched the two films, and PET-MAD relaxed them, and then, with every mass set to 25 u, melted the middle of the stack at 5000 K, held it at 3200 K for 4.5 ps, cooled it to 1400 K in 9 ps and then to 100 K, and relaxed it. r²SCAN at 500 eV (PAW, Γ point, dipole correction) then relaxed it for up to 12 steps, towards 0.12 eV/Å. Atoms tagged 0 stayed where the potentials put them, and those tagged 2 moved as one body. The undoped stacks' and crystalline oxides' values were calculated beforehand in the DFT code, with the same PAW files. A threshold shift is the vacuum step of a blank, which is the same stack with a layer of HfO₂, less this stack's.", "check_against_measurements": "This method missed its check: for six elements, differences between mean shifts were 0.32 V off, where 0.25 was allowed and predicting no change gives 0.44. That supports a large change's direction, and not its size. The other quantities are unchecked. Measured with Sr alone, in other stacks: the most negative of five caps of unknown dose (Kirsch et al., Applied Physics Letters, 2008), whose shifts were 0.25 to 0.6 V in size (Sivasubramani et al., VLSI Symposium 2007). Measured with Y alone, in other stacks: −0.14 V for 0.1 nm of its oxide, and −0.22 V for 0.7 nm (Zheng et al., IEEE Transactions on Electron Devices, 2022).", "limits": "There is no silicon channel, gate metal or fixed charge, and the layer was put at the interface by hand. The potentials have no explicit long-range electrostatics. PET-MAD's energies favour large dipoles more than r²SCAN's do, so it probably exaggerates differences between layers. The slab's free faces can set its gap. The melt's height is fixed by an assumed volume for each oxide, which the added thickness mostly repeats.", "note": "This is one small glass. Its step scatters from glass to glass by 0.6 to 1.2 V, depending on the layer, so only the mean of many is a prediction. A state's shares are as the DFT code divides it among the atoms, and another division would give other shares.", "zero_of_the_shifts": "The blank only adds HfO₂ to HfO₂, which should shift nothing, yet its vacuum step lies 0.26 ± 0.05 V from that of the stack with no layer, for an unknown cause. So the zero of these shifts is unsure by about that much, and those from the blank were mostly more negative than the measured ones.", "threshold_shift_of_all_cells_V": {"mean": -0.587, "standard_error": 0.08, "cells": 128, "mean_from_the_stack_with_no_layer": -0.322}, "r2SCAN": {"vacuum_step_hafnia_less_silica_eV": -2.178, "slab_gap_eV": 4.195, "highest_filled_state_shares": {"O": 0.94, "Si": 0.04, "Hf": 0.0, "Y": 0.0, "Sr": 0.01}, "lowest_empty_state_shares": {"O": 0.4, "Si": 0.0, "Hf": 0.6, "Y": 0.0, "Sr": 0.0}, "threshold_shift_V": 1.075, "largest_force_left_eV_per_angstrom": 0.093, "dopants": {"Sr": {"effective_coordination_number": 4.68, "oxygen_bond_angstrom": 2.531, "share_of_its_oxygens_on_Si": 0.55, "share_of_its_oxygens_on_Hf": 0.55}, "Y": {"effective_coordination_number": 5.44, "oxygen_bond_angstrom": 2.277, "share_of_its_oxygens_on_Si": 0.5, "share_of_its_oxygens_on_Hf": 0.54}}, "Si_O_Si_bridges": 41, "oxygens_on_one_Si": 14, "O_O_bonds": 0}, "structure_from_the_learned_potentials": {"cell_angstrom": [10.5, 10.5, 29.0], "elements": "O Si O Si O O Si Si O Si O Si O O O O Si O O O O Si Si O O O Si O O O O O Si O O O O Si O O O O Si O O Si Si Si O O O Si O O Si O O O O O O Si Si O O O O O Si Si Si Si O O O O O Hf O Hf O Hf O O O O Hf O O O Hf O O O Hf Hf O O O O O Hf O O O Hf O O O O O Hf Hf Hf Hf Hf Hf O O Hf O O O O Hf Hf O Hf O O Hf O Hf O O O O Hf Hf Hf O O O O O Y O O Sr O O O O Y O O Y O O Y Y Sr Y", "tags": "1100011110000011101010000110011010101000100101000000110010011111111111001212111211112212122112111112212212221221121221222122121222221111221212111111111111111111111", "positions_angstrom": [[2.999, 1.889, 11.898], [7.459, 2.579, 11.175], [5.775, 4.204, 5.48], [0.482, 7.724, 6.123], [7.397, 4.171, 7.49], [3.006, 3.679, 9.866], [6.755, 10.177, 11.54], [3.63, 6.997, 16.475], [9.003, 2.397, 11.617], [7.151, 4.893, 6.043], [1.87, 5.605, 8.359], [2.647, 4.184, 8.369], [4.549, 8.046, 6.381], [10.038, 4.964, 7.355], [7.085, 2.657, 9.606], [7.125, 3.989, 11.888], [5.78, 7.127, 9.789], [0.224, 9.252, 5.579], [7.314, 7.736, 9.756], [6.677, 8.81, 7.494], [5.517, 9.544, 12.274], [1.114, 0.074, 6.032], [10.056, 5.0, 5.724], [2.691, 8.866, 8.284], [0.391, 0.531, 7.4], [2.704, 4.572, 12.36], [8.434, 8.039, 13.021], [0.072, 7.45, 7.699], [1.223, 1.496, 5.25], [10.31, 5.887, 9.911], [0.844, 3.186, 11.122], [8.544, 4.627, 5.219], [2.988, 8.608, 9.909], [0.797, 4.043, 5.243], [7.476, 8.007, 14.412], [3.434, 2.932, 5.535], [6.951, 10.198, 9.893], [5.918, 7.465, 7.012], [4.088, 4.281, 7.634], [10.306, 6.548, 5.241], [2.778, 10.072, 10.644], [8.363, 1.619, 7.585], [0.286, 5.98, 8.379], [9.969, 8.119, 13.554], [2.669, 10.062, 6.085], [7.715, 9.165, 15.61], [9.507, 0.617, 8.207], [7.537, 9.067, 8.84], [5.611, 6.534, 8.305], [2.092, 7.518, 6.071], [8.942, 9.605, 8.312], [4.738, 3.371, 6.437], [0.641, 0.706, 11.916], [10.024, 1.241, 9.609], [7.131, 2.637, 7.974], [1.788, 3.089, 7.497], [5.879, 5.509, 13.495], [5.706, 2.26, 7.208], [6.842, 6.506, 6.075], [8.044, 6.552, 12.384], [4.573, 8.179, 9.997], [10.379, 1.866, 11.034], [6.739, 5.534, 12.146], [5.796, 6.008, 10.93], [6.758, 1.303, 11.901], [3.64, 8.583, 16.835], [8.101, 9.345, 12.122], [2.102, 7.56, 10.759], [2.295, 0.39, 11.946], [2.47, 3.327, 11.345], [1.808, 2.898, 5.859], [3.081, 8.616, 6.719], [1.777, 7.886, 18.878], [1.998, 9.053, 23.777], [1.966, 5.539, 20.143], [5.498, 9.051, 23.773], [0.271, 5.474, 13.898], [0.331, 6.614, 19.529], [9.232, 7.894, 19.684], [3.749, 2.653, 23.339], [8.554, 10.416, 15.065], [3.766, 1.628, 19.599], [6.206, 9.513, 16.126], [4.454, 8.442, 19.422], [3.751, 4.123, 21.948], [7.25, 4.122, 21.957], [2.06, 2.58, 17.029], [2.007, 6.61, 23.721], [5.533, 4.145, 15.791], [0.248, 4.126, 21.96], [7.248, 2.649, 23.343], [1.743, 0.804, 16.301], [5.521, 0.302, 19.983], [8.998, 6.609, 23.728], [3.603, 6.778, 19.666], [0.265, 1.304, 19.711], [3.697, 0.298, 18.065], [2.4, 10.189, 13.39], [9.006, 5.342, 19.971], [2.002, 3.802, 23.769], [7.252, 1.397, 21.757], [5.413, 9.647, 18.198], [3.756, 6.651, 21.763], [0.241, 1.4, 21.762], [0.103, 3.263, 17.029], [5.501, 5.24, 22.245], [0.246, 9.371, 21.963], [7.251, 6.649, 21.766], [7.337, 5.671, 17.855], [3.747, 9.371, 21.956], [8.996, 3.8, 23.777], [9.045, 4.245, 18.019], [0.062, 3.806, 14.986], [3.75, 7.902, 23.35], [1.967, 9.638, 17.641], [0.248, 7.905, 23.356], [8.998, 5.241, 22.253], [2.04, 0.221, 20.153], [5.5, 1.357, 23.709], [7.248, 7.901, 23.353], [3.747, 1.396, 21.757], [7.36, 3.027, 17.865], [7.25, 9.369, 21.958], [5.5, 6.607, 23.722], [8.747, 9.432, 18.515], [0.247, 2.653, 23.347], [9.249, 2.685, 19.441], [5.499, 10.485, 22.24], [0.25, 6.652, 21.771], [8.996, 9.052, 23.781], [1.997, 10.488, 22.246], [5.496, 3.799, 23.77], [7.379, 6.667, 19.628], [8.874, 0.22, 20.158], [5.499, 5.739, 20.007], [3.848, 2.862, 17.842], [1.996, 1.361, 23.714], [8.997, 10.489, 22.246], [7.277, 1.741, 19.572], [2.001, 5.242, 22.247], [1.753, 2.481, 19.094], [8.994, 1.358, 23.72], [0.084, 10.348, 18.262], [6.936, 8.383, 18.773], [5.525, 2.792, 19.811], [0.166, 7.015, 15.615], [10.359, 5.928, 17.703], [8.727, 4.496, 15.749], [7.566, 2.088, 15.558], [8.684, 8.369, 16.671], [2.145, 3.608, 15.3], [0.994, 8.907, 16.027], [10.047, 2.083, 14.366], [6.887, 5.809, 15.489], [3.926, 6.043, 17.775], [2.375, 6.432, 15.617], [3.83, 4.853, 14.43], [4.832, 6.802, 15.406], [7.286, 0.364, 18.062], [5.463, 4.23, 18.105], [0.368, 0.01, 14.506], [4.474, 9.101, 14.234], [0.854, 6.126, 11.728]]}, "structure_after_r2SCAN": {"cell_angstrom": [10.5, 10.5, 29.0], "elements": "O Si O Si O O Si Si O Si O Si O O O O Si O O O O Si Si O O O Si O O O O O Si O O O O Si O O O O Si O O Si Si Si O O O Si O O Si O O O O O O Si Si O O O O O Si Si Si Si O O O O O Hf O Hf O Hf O O O O Hf O O O Hf O O O Hf Hf O O O O O Hf O O O Hf O O O O O Hf Hf Hf Hf Hf Hf O O Hf O O O O Hf Hf O Hf O O Hf O Hf O O O O Hf Hf Hf O O O O O Y O O Sr O O O O Y O O Y O O Y Y Sr Y", "tags": "1100011110000011101010000110011010101000100101000000110010011111111111001212111211112212122112111112212212221221121221222122121222221111221212111111111111111111111", "positions_angstrom": [[2.943, 1.956, 11.917], [7.408, 2.57, 11.149], [5.775, 4.204, 5.48], [0.482, 7.724, 6.123], [7.397, 4.171, 7.49], [3.01, 3.657, 9.848], [6.709, 10.198, 11.462], [3.439, 6.987, 16.236], [8.952, 2.41, 11.564], [7.151, 4.893, 6.043], [1.87, 5.605, 8.359], [2.647, 4.184, 8.369], [4.549, 8.046, 6.381], [10.038, 4.964, 7.355], [7.032, 2.652, 9.594], [7.055, 3.962, 11.875], [5.743, 7.152, 9.765], [0.224, 9.252, 5.579], [7.281, 7.758, 9.774], [6.677, 8.81, 7.494], [5.478, 9.549, 12.18], [1.114, 0.074, 6.032], [10.056, 5.0, 5.724], [2.691, 8.866, 8.284], [0.391, 0.531, 7.4], [2.594, 4.651, 12.27], [8.344, 8.003, 12.82], [0.072, 7.45, 7.699], [1.223, 1.496, 5.25], [10.27, 5.904, 9.892], [0.793, 3.196, 11.051], [8.544, 4.627, 5.219], [2.979, 8.668, 9.899], [0.797, 4.043, 5.243], [7.372, 7.964, 14.188], [3.434, 2.932, 5.535], [6.91, 10.237, 9.825], [5.918, 7.465, 7.012], [4.088, 4.281, 7.634], [10.306, 6.548, 5.241], [2.782, 10.158, 10.594], [8.363, 1.619, 7.585], [0.286, 5.98, 8.379], [9.894, 8.049, 13.303], [2.669, 10.062, 6.085], [7.552, 9.142, 15.363], [9.507, 0.617, 8.207], [7.537, 9.067, 8.84], [5.611, 6.534, 8.305], [2.092, 7.518, 6.071], [8.942, 9.605, 8.312], [4.738, 3.371, 6.437], [0.606, 0.734, 11.882], [10.008, 1.227, 9.6], [7.131, 2.637, 7.974], [1.788, 3.089, 7.497], [5.72, 5.537, 13.33], [5.706, 2.26, 7.208], [6.842, 6.506, 6.075], [7.939, 6.518, 12.216], [4.552, 8.206, 9.993], [10.336, 1.886, 11.001], [6.636, 5.508, 12.028], [5.711, 5.946, 10.805], [6.716, 1.305, 11.895], [3.442, 8.571, 16.584], [8.063, 9.355, 11.982], [2.072, 7.659, 10.768], [2.268, 0.444, 11.902], [2.402, 3.369, 11.303], [1.808, 2.898, 5.859], [3.081, 8.616, 6.719], [1.542, 7.87, 18.592], [1.769, 9.041, 23.471], [1.732, 5.526, 19.849], [5.27, 9.039, 23.467], [0.066, 5.453, 13.73], [0.108, 6.607, 19.238], [9.003, 7.875, 19.401], [3.52, 2.642, 23.033], [8.394, 10.393, 14.838], [3.566, 1.616, 19.308], [6.031, 9.461, 15.856], [4.21, 8.428, 19.12], [3.522, 4.111, 21.642], [7.022, 4.11, 21.651], [1.868, 2.589, 16.785], [1.778, 6.598, 23.415], [5.389, 4.096, 15.55], [0.019, 4.114, 21.654], [7.019, 2.637, 23.037], [1.522, 0.818, 16.084], [5.31, 0.276, 19.694], [8.769, 6.597, 23.422], [3.372, 6.763, 19.377], [0.047, 1.294, 19.408], [3.512, 0.299, 17.768], [2.344, 10.206, 13.322], [8.782, 5.323, 19.685], [1.773, 3.79, 23.463], [7.024, 1.385, 21.451], [5.199, 9.621, 17.903], [3.528, 6.64, 21.457], [0.012, 1.388, 21.456], [-0.076, 3.268, 16.821], [5.272, 5.229, 21.939], [0.017, 9.36, 21.657], [7.022, 6.638, 21.46], [7.123, 5.659, 17.583], [3.518, 9.359, 21.65], [8.768, 3.789, 23.471], [8.828, 4.218, 17.754], [-0.129, 3.782, 14.78], [3.521, 7.891, 23.044], [1.77, 9.648, 17.403], [0.019, 7.893, 23.05], [8.77, 5.23, 21.947], [1.812, 0.176, 19.835], [5.271, 1.346, 23.403], [7.02, 7.89, 23.047], [3.518, 1.385, 21.451], [7.147, 3.002, 17.6], [7.022, 9.357, 21.652], [5.271, 6.595, 23.416], [8.526, 9.423, 18.246], [0.018, 2.642, 23.041], [9.036, 2.668, 19.167], [5.271, 10.473, 21.934], [0.022, 6.64, 21.465], [8.768, 9.041, 23.475], [1.768, 10.477, 21.94], [5.267, 3.788, 23.464], [7.162, 6.658, 19.339], [8.654, 0.212, 19.87], [5.275, 5.728, 19.714], [3.655, 2.851, 17.582], [1.768, 1.35, 23.408], [8.768, 10.477, 21.94], [7.056, 1.72, 19.279], [1.773, 5.23, 21.941], [1.567, 2.466, 18.857], [8.766, 1.347, 23.414], [-0.15, 10.332, 17.976], [6.71, 8.372, 18.507], [5.315, 2.774, 19.546], [0.003, 7.017, 15.392], [10.134, 5.918, 17.418], [8.514, 4.418, 15.526], [7.346, 2.081, 15.231], [8.5, 8.338, 16.436], [1.96, 3.617, 15.078], [0.816, 8.905, 15.798], [9.871, 2.06, 14.174], [6.744, 5.796, 15.281], [3.656, 5.986, 17.511], [2.218, 6.464, 15.309], [3.697, 4.837, 14.261], [4.704, 6.769, 15.26], [7.073, 0.346, 17.774], [5.264, 4.212, 17.835], [0.221, 0.015, 14.305], [4.318, 8.982, 14.017], [0.757, 6.255, 11.699]]}, "run_times": ["melt and quench of 2 cells with the learned potential PET-MAD, 64 runs (163 atoms): 2,223 to 6,086 s each on 4 vCPUs (AMD EPYC, Intel Xeon).", "r²SCAN relaxation, 128 runs (163 atoms): 107 to 1,267 s each on 16 vCPUs (AMD EPYC, Intel Xeon).", "HSE06 single point, 4 runs (163 atoms): 440 to 743 s each on 16 vCPUs (AMD EPYC)."]}